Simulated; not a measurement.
{"formula": "Ba2InO3Br", "space_group": "P4/nmm", "property": "electric field gradients and quadrupole couplings", "method": {"name": "r²SCAN", "program": "dft", "known_error": "In our tests on 74 crystals, 83 quadrupole couplings of various elements lay typically 10% from the measured ones, and within 25% four times in five, though small ones can be far off."}, "notes": ["The gradients are for atoms at rest. Vzz is the tensor's principal value of largest size. A coupling is the size of eQVzz/h, for the isotope's tabulated quadrupole moment Q (Stone, IAEA, INDC(NDS)-0833, 2021). A site's number counts its element's sites in the structure's order.", "Spin–orbit coupling is left out, which can move the gradients at and beside In. In our tests it moved some heavy elements' by next to nothing, and Bi's in Bi₂Se₃ by over half.", "The remaining notes are on the crystal's structure and ground state.", "The gap in r²SCAN is typically 20 to 30% too narrow, by our tests."], "values": {"sites": {"Ba1": {"Vzz_1e21_V_per_m2": -9.89, "asymmetry": 0.0, "isotope": "137Ba", "quadrupole_coupling_size_MHz": 56.4, "highest_NQR_line_MHz": 28.2}, "Ba2": {"Vzz_1e21_V_per_m2": 0.56, "asymmetry": 0.0, "isotope": "137Ba", "quadrupole_coupling_size_MHz": 3.19, "highest_NQR_line_MHz": 1.59}, "In": {"Vzz_1e21_V_per_m2": 3.61, "asymmetry": 0.0, "isotope": "115In", "quadrupole_coupling_size_MHz": 67.4, "highest_NQR_line_MHz": 11.2}, "O1": {"Vzz_1e21_V_per_m2": 3.42, "asymmetry": 0.0, "isotope": "17O", "quadrupole_coupling_size_MHz": 2.12, "highest_NQR_line_MHz": 0.635}, "O2": {"Vzz_1e21_V_per_m2": 8.41, "asymmetry": 0.27, "isotope": "17O", "quadrupole_coupling_size_MHz": 5.21, "highest_NQR_line_MHz": 1.54}, "Br": {"Vzz_1e21_V_per_m2": 4.22, "asymmetry": 0.0, "Vzz_axis": "along c (towards a neighbouring In)", "isotope": "79Br", "quadrupole_coupling_size_MHz": 31.5, "highest_NQR_line_MHz": 15.7}}}, "structure": {"origin_choice": 2, "cell": {"a": 4.26, "c": 15.612}, "sites": [["Ba", "2c", 0.25, 0.25, 0.0912], ["Ba", "2c", 0.25, 0.25, 0.3374], ["In", "2c", 0.25, 0.25, 0.7947], ["O", "2c", 0.25, 0.25, 0.9284], ["O", "4f", 0.75, 0.25, 0.2277], ["Br", "2c", 0.25, 0.25, 0.5779]], "relaxed_in": "r²SCAN", "starting_structure": "a calculated one from the Materials Project"}, "ground_state": {"method": "r²SCAN", "program": "dft", "energy_above_hull_meV_per_atom": 0, "magnetic_order": "none"}, "notes_on_the_results": {"notes": ["By Löwdin's projections, Br's p orbital along the axis of Vzz holds 1.78 electrons, and the two across it 1.80 each on average. These counts move charge from anions to cations, so they compare only between sites with like neighbours, and to about 0.03 electron. In our tests an imbalance of under 0.2 electron followed the gradient poorly."]}, "run_times": {"this_property": ["r²SCAN single point with electric field gradients (14 atoms, 144 k-points): 11 s on 4 vCPUs (AMD EPYC).", "r²SCAN single point (14 atoms, 144 k-points): 17 s on 4 vCPUs (AMD EPYC).", "Together these used 1.9 vCPU-minutes."]}}